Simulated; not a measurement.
{"material": "amorphous TiO₂", "defect": "Lu in place of Ti", "method": "These results are calculated by density functional theory, in the hybrid HSE06 unless a key names another functional. The film is modelled by 6 periodic cells, with no surface, which were chosen from 8 for a low energy and a wide gap. First the learned potential PET-MAD-S 1.6 quenched them from the melt at about 50 K/ps, with springs to keep hot anions from pairing. r²SCAN then aged each by keeping whichever of over 100 local disturbances lowered it, and r²SCAN+rVV10 relaxed it to zero stress. Plain r²SCAN then relaxed its atoms once more. Each site is a random Ti atom of a cell. The film only relaxes about the defect, and isn't melted or annealed with it, so an impurity that was there during growth may be bonded otherwise. Our plane-wave PAW DFT code relaxed each charge at fixed volume and spin, first in r²SCAN (500 eV) from distorted starts and from the neighbouring charges' structures, and then in HSE06 (450 eV) from the best of those, at Γ. Spin–orbit coupling and zero-point motion are left out. Charged cells have Kumagai and Oba's correction, and vertical levels that of Gake et al., both in our own code, with the film's dielectric constants from perturbation theory in r²SCAN, at Γ in one to three of its cells.", "known_error": "In our tests, mostly on vacancies, H and main-group guests in oxides and nitrides, a site's thermodynamic level in HSE06 moved by 0.05 eV in VASP at the same structures (root mean square), by 0.2 in a cell four times as large, and by 0.2 with 60% more starts, which moved a mean of six sites by 0.1. Most hardly moved, and a few by 1 eV or more. Those starts moved HSE06's vertical levels by 0.4 eV, and formation energies in both HSE06 and r²SCAN by 0.2, apart from two sites in Si₃N₄. Where we compared them, HSE06's gaps of such cells lay from about 1.5 eV under measured ones (SiO₂ and AlN) to about 1 over (Nb₂O₅), so whether a level near an edge is in a real film's gap isn't settled.", "check_against_measurements": "In HSE06, eleven vertical levels in amorphous oxides were 0.9 eV from measured absorption, photoemission and detrapping energies (root mean square), which misses our bar of 0.6, though an absorption also has the attraction that these leave out. The error in a change was 1.2 eV, against 2.1 for predicting none. HSE06's thermodynamic levels in two silicate glasses failed against redox potentials in melts: under 80% of pairs were in order, and changes were worse than predicting none. A melt compensates each charge and these cells don't, and the errors follow the defect's charge, by about 1 eV for each unit.", "definitions": "A level is the Fermi level at which two relaxed charges are equal in energy, whatever barrier lies between them. A vertical level keeps the atoms of its first charge, and has no attraction between electron and hole. Each method's edges are its own highest filled and lowest empty levels of the same cell with nothing added. They can be tail states, and they and the film's own traps can lie on the miscoordinated atoms that a fast quench leaves. U is the level at which a charge gains an electron less that at which it loses one. It is given only at sites where every carrier is on or beside the defect, and the spin on the Lu changes in both steps with no bond between anions made or broken, so its mean needn't be the difference of the mean levels. A carrier counts as spread if under about half of it lies in a sphere of 15 atoms' volume. So small a cell can't hold a shallow, hydrogen-like state. A state with no unpaired electron is spin-restricted. Each method has its own state of each charge, which is the lowest that it found, except that one with a spread carrier has to be 0.7 eV lower to count, and one with a carrier trapped elsewhere 0.5 eV. Charges that weren't tried can be lower, as the film itself can trap further carriers. A bond is any contact within 0.45 Å of the covalent radii's sum that no third atom bridges at over 80°. Formation energies have the Fermi level at the method's own valence edge, and exchange atoms with hcp Lu and ω-Ti. They leave out what the glass itself gained, where undoing the defect shows a gain. If the Lu held all the change, its formal valence would be the charge plus 4. An atom's spin or share is that in its Voronoi cell.", "charges_tried": ["0", "−1"], "site": "1 of 6", "place_angstrom": [5.81, 10.7, 3.7], "bonds_of_the_Ti_that_was_there_in_r2scan": "O at 1.81, O at 1.82, O at 1.91, O at 1.99, O at 2.02, O at 2.39 Å", "the_host_cells_atoms_by_number_of_bonds_in_r2scan": {"O": {"2": 14, "3": 55, "4": 3}, "Ti": {"4": 1, "5": 11, "6": 22, "7": 2}}, "structure_before_relaxing_made_from_the_r2scan_host": {"lattice_angstrom": [[10.664, 0.099, 0.021], [0.099, 10.546, 0.112], [0.021, 0.118, 11.075]], "positions_angstrom": {"O1": [8.8, 3.4, 10.56], "O2": [9.72, 7.33, 10.16], "O3": [4.75, 6.49, 8.78], "O4": [3.1, 1.81, 10.62], "O5": [5.94, 9.86, 2.09], "O6": [5.13, 2.06, 8.07], "O7": [6.82, 10.5, 8.27], "O8": [3.29, 4.92, 2.75], "O9": [7.16, 10.32, 5.16], "O10": [10.29, 5.09, 1.02], "O11": [1.79, 2.48, 8.04], "O12": [2.86, 7.14, 7.31], "O13": [4.77, 0.85, 5.67], "O14": [10.26, 10.37, 5.11], "O15": [7.7, 7.9, 4.35], "O16": [4.46, 7.49, 2.28], "O17": [3.17, 9.18, 0.49], "O18": [6.52, 1.99, 11.0], "O19": [8.03, 10.03, 11.21], "O20": [10.56, 7.24, 7.83], "O21": [1.97, 7.42, 9.89], "O22": [2.68, 9.36, 2.98], "O23": [3.44, 0.05, 8.22], "O24": [3.84, 6.53, 4.94], "O25": [1.55, 10.35, 9.68], "O26": [4.18, 1.03, 3.21], "O27": [5.15, 9.0, 4.48], "O28": [8.65, 10.0, 3.05], "O29": [1.54, 6.83, 1.8], "O30": [9.84, 3.79, 7.91], "O31": [1.67, 1.27, 3.7], "O32": [7.6, 3.96, 4.65], "O33": [9.68, 2.14, 3.57], "O34": [9.09, 7.87, 1.73], "O35": [2.23, 4.7, 11.14], "O36": [9.08, 6.11, 3.54], "O37": [8.79, 5.57, 6.03], "O38": [9.51, 9.46, 8.94], "O39": [1.17, 9.17, 7.6], "O40": [0.3, 9.16, 2.86], "O41": [4.83, 3.27, 4.34], "O42": [8.1, 3.45, 1.87], "O43": [4.47, 4.78, 6.66], "O44": [0.3, 9.07, 0.34], "O45": [8.47, 1.62, 6.17], "O46": [6.2, 7.94, 11.08], "O47": [2.41, 3.32, 5.16], "O48": [3.74, 4.14, 9.2], "O49": [6.92, 1.63, 3.42], "O50": [5.19, 10.28, 10.47], "O51": [0.47, 2.68, 10.43], "O52": [5.61, 3.86, 1.54], "O53": [7.49, 5.64, 0.33], "O54": [6.21, 4.44, 9.73], "O55": [10.56, 7.53, 4.98], "O56": [2.18, 8.62, 5.2], "O57": [6.32, 6.72, 5.97], "O58": [9.71, 1.13, 1.04], "O59": [5.24, 8.75, 7.02], "O60": [1.5, 4.92, 8.7], "O61": [6.12, 5.5, 3.34], "O62": [4.41, 6.05, 11.19], "O63": [0.78, 4.79, 3.56], "O64": [0.85, 3.05, 1.94], "O65": [8.29, 8.88, 6.92], "O66": [8.31, 1.38, 9.09], "O67": [10.45, 3.67, 5.52], "O68": [1.2, 5.61, 6.14], "O69": [10.38, 1.09, 7.86], "O70": [7.39, 6.85, 8.74], "O71": [2.15, 0.57, 5.9], "O72": [7.06, 3.81, 7.34], "Ti73": [9.82, 2.92, 1.1], "Ti74": [3.1, 5.91, 9.79], "Ti75": [6.64, 3.42, 3.13], "Ti76": [5.33, 3.8, 8.12], "Ti77": [3.32, 10.65, 10.24], "Ti78": [4.73, 5.55, 1.94], "Ti79": [8.93, 7.76, 8.34], "Ti80": [7.44, 5.97, 4.61], "Ti81": [0.98, 4.05, 7.27], "Ti82": [3.41, 1.68, 4.71], "Ti83": [3.72, 8.1, 3.95], "Ti84": [9.38, 8.11, 3.58], "Ti85": [1.64, 8.59, 1.57], "Ti86": [0.62, 2.85, 3.87], "Ti87": [0.65, 8.61, 9.5], "Ti88": [4.6, 6.89, 6.95], "Ti89": [1.29, 10.05, 4.34], "Ti90": [9.83, 2.5, 9.2], "Ti91": [6.24, 6.41, 10.04], "Ti92": [1.54, 0.41, 7.6], "Ti93": [1.39, 4.95, 1.73], "Ti94": [1.28, 7.54, 6.52], "Ti95": [9.12, 6.42, 0.58], "Ti96": [3.77, 4.58, 4.9], "Ti97": [5.05, 0.29, 7.38], "Ti98": [10.35, 5.62, 4.93], "Ti99": [9.4, 9.91, 1.3], "Ti100": [5.06, 8.83, 0.93], "Ti101": [8.68, 0.77, 4.37], "Ti102": [2.23, 3.2, 9.84], "Ti103": [8.46, 3.6, 6.33], "Ti104": [6.75, 8.65, 5.86], "Ti105": [7.0, 3.58, 0.18], "Ti106": [6.84, 0.49, 10.09], "Ti107": [8.76, 10.77, 7.73], "Lu108": [5.81, 10.7, 3.7]}}, "gap_in_hse06_ev": 4.27, "gap_in_r2scan_ev": 3.01, "levels": [{"charges": "0/−1", "above_valence_edge_in_hse06_ev": 1.09, "below_conduction_edge_in_hse06_ev": 3.18, "above_valence_edge_in_r2scan_ev": 0.42, "notes_on_hse06": ["Here the spin changes on the atoms beside the Lu, and hardly on the Lu itself."]}], "vertical_levels": [{"from_charge": "0", "to_charge": "−1", "above_valence_edge_in_hse06_ev": 2.71, "below_conduction_edge_in_hse06_ev": 1.55}], "states_in_hse06": [{"charge": "0", "unpaired_electrons": 1, "carriers": "on or beside the defect", "lowest_of_the_charges_tried_at_fermi_levels": "below 1.09 eV", "formation_energy_in_r2scan_ev": 1.33, "bonds_of_the_added_Lu": "O at 2.11, O at 2.17, O at 2.20, O at 2.21, O at 2.23, O at 2.24 Å", "atoms_with_most_spin": [{"atom": "O5", "spin": 0.7, "from_the_added_atom_angstrom": 2.2, "bonds": "Ti at 1.81, Lu at 2.20 Å"}, {"atom": "O16", "spin": 0.28, "from_the_added_atom_angstrom": 3.5, "bonds": "Ti at 1.92, Ti at 2.02, Ti at 2.08 Å"}], "other_minima": [{"uncorrected_energy_over_this_in_hse06_ev": 0.31, "unpaired_electrons": 1}], "unpaired_electrons_tried_in_either_method": [1], "starts": {"HSE06": 4, "r²SCAN": 9}, "largest_force_ev_per_angstrom": 0.016, "relaxed_positions_of_atoms_that_moved_over_0.15_angstrom": {"O3": [4.86, 6.32, 8.56], "O5": [6.09, 8.67, 1.72], "O6": [5.03, 2.16, 7.91], "O7": [6.69, 10.6, 8.28], "O12": [2.82, 6.95, 7.43], "O13": [4.41, 0.8, 5.62], "O14": [10.05, 9.92, 5.02], "O15": [7.8, 7.95, 4.46], "O19": [7.94, 10.07, 11.38], "O26": [4.56, 1.0, 2.82], "O31": [1.96, 1.21, 3.65], "O33": [10.01, 1.85, 3.83], "O35": [2.31, 4.61, 11.27], "O41": [5.02, 3.26, 4.17], "O43": [4.53, 4.73, 6.51], "O46": [6.24, 8.12, 10.22], "O47": [2.6, 3.31, 4.86], "O49": [7.24, 1.66, 3.44], "O55": [10.71, 7.46, 4.94], "O62": [4.78, 6.42, 11.27], "O65": [8.15, 8.86, 7.12], "O69": [10.3, 1.05, 7.99], "O70": [7.62, 6.46, 8.6], "O71": [1.38, 0.51, 5.9], "Ti74": [2.85, 6.06, 9.05], "Ti75": [6.8, 3.33, 3.13], "Ti78": [4.9, 5.57, 1.96], "Ti81": [0.86, 3.96, 7.21], "Ti82": [3.8, 1.71, 4.17], "Ti84": [9.46, 8.23, 3.67], "Ti86": [0.84, 2.78, 3.86], "Ti88": [4.7, 6.86, 6.79], "Ti91": [6.36, 6.36, 9.87], "Ti96": [3.87, 4.57, 4.74], "Ti97": [4.94, 0.42, 7.3], "Ti100": [4.89, 8.25, 0.42], "Ti101": [8.75, 0.73, 4.52], "Ti102": [2.25, 3.34, 9.93], "Ti107": [8.66, 10.71, 7.85], "Lu108": [6.32, 10.28, 3.19]}}, {"charge": "−1", "unpaired_electrons": 0, "lowest_of_the_charges_tried_at_fermi_levels": "above 1.09 eV", "formation_energy_in_r2scan_ev": 1.74, "correction_included_in_hse06_ev": -0.12, "bonds_of_the_added_Lu": "O at 2.09, O at 2.12, O at 2.16, O at 2.21, O at 2.25, O at 2.27 Å", "unpaired_electrons_tried_in_either_method": [0], "starts": {"HSE06": 1, "r²SCAN": 8}, "largest_force_ev_per_angstrom": 0.036, "relaxed_positions_of_atoms_that_moved_over_0.15_angstrom": {"O3": [4.85, 6.35, 8.59], "O5": [6.04, 8.97, 1.6], "O6": [5.03, 2.15, 7.93], "O7": [6.7, 10.6, 8.25], "O12": [2.81, 6.95, 7.43], "O13": [4.42, 0.79, 5.63], "O14": [10.03, 9.94, 5.02], "O16": [4.13, 7.4, 2.32], "O20": [10.45, 7.24, 7.68], "O26": [4.52, 1.05, 2.84], "O27": [5.22, 8.85, 4.38], "O31": [1.94, 1.23, 3.67], "O33": [9.98, 1.87, 3.81], "O41": [4.99, 3.28, 4.2], "O46": [6.3, 8.15, 10.19], "O47": [2.56, 3.31, 4.91], "O48": [3.66, 4.22, 9.09], "O49": [7.21, 1.68, 3.45], "O62": [4.89, 6.45, 11.34], "O65": [8.13, 8.85, 7.11], "O69": [10.29, 1.06, 7.98], "O70": [7.64, 6.43, 8.61], "O71": [1.38, 0.5, 5.9], "Ti74": [2.84, 6.07, 9.05], "Ti75": [6.77, 3.34, 3.13], "Ti81": [0.85, 3.97, 7.2], "Ti82": [3.78, 1.73, 4.2], "Ti84": [9.44, 8.23, 3.65], "Ti86": [0.82, 2.78, 3.86], "Ti88": [4.69, 6.86, 6.81], "Ti91": [6.37, 6.41, 9.9], "Ti97": [4.92, 0.4, 7.31], "Ti100": [4.97, 8.36, 0.47], "Ti101": [8.74, 0.73, 4.5], "Ti102": [2.23, 3.36, 9.93], "Lu108": [6.28, 10.31, 3.19]}}]}